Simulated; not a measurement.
{"material": "amorphous Pb₃₆La₁₄Te₅₀ oxide", "nominal_atomic_percent": {"La": 5.45, "O": 61.09, "Pb": 14.01, "Te": 19.46}, "how_its_cells_were_made": "The learned potential PET-MAD-S 1.6 cooled 6 melts of about 100 atoms (starting temperature 3400 to 3900 K) at 76 to 85 K/ps, with its pressure corrected to DFT's, to 45% of their starting temperature, and then to 300 K in a few ps. VASP, in r²SCAN+rVV10 without spin, then relaxed each glass's atoms and volume at 0 K. Springs kept the hot anions from pairing. So fast a quench leaves more disorder than a real glass has, and the composition may really crystallise or unmix.", "cell": "Number 2 of 6. One cell's values scatter about the glass's.", "atoms_in_the_cell": {"La": 6, "O": 63, "Pb": 14, "Te": 20}, "structure": {"method": "A learned potential's quench, last relaxed in r²SCAN+rVV10 by our DFT code.", "cubic_cell_side_angstrom": 12.249, "positions_angstrom": {"La": [[0.08, 11.19, 9.82], [11.36, 9.94, 0.85], [6.16, 9.01, 7.82], [2.93, 11.19, 7.35], [0.99, 4.9, 8.69], [3.48, 3.02, 6.68]], "O": [[5.41, 11.42, 7.47], [4.35, 1.11, 2.97], [2.33, 6.86, 8.32], [11.14, 9.06, 10.86], [0.74, 12.24, 7.63], [10.71, 5.35, 5.91], [10.56, 6.15, 11.64], [7.68, 10.58, 9.91], [12.23, 12.23, 1.62], [5.98, 2.0, 6.82], [11.53, 1.58, 9.22], [11.38, 9.12, 5.33], [1.86, 10.16, 5.39], [1.17, 9.4, 8.65], [4.91, 4.9, 7.44], [0.38, 6.81, 10.49], [6.11, 2.39, 10.27], [5.51, 7.16, 9.32], [2.58, 3.32, 8.67], [9.5, 8.21, 1.37], [0.51, 4.15, 10.94], [1.35, 6.56, 4.1], [8.08, 12.18, 7.15], [7.69, 1.21, 0.08], [6.83, 7.45, 0.68], [3.68, 3.84, 1.65], [3.28, 0.72, 5.57], [8.67, 7.63, 10.95], [10.21, 11.56, 11.36], [8.67, 3.39, 1.6], [9.99, 2.91, 3.97], [0.5, 9.52, 2.95], [6.25, 7.81, 4.02], [9.8, 10.75, 2.41], [1.38, 10.13, 12.0], [3.7, 4.09, 4.34], [5.39, 10.34, 3.08], [1.67, 2.09, 3.71], [6.86, 7.19, 6.68], [1.82, 5.12, 6.33], [5.89, 3.4, 0.57], [8.05, 10.36, 5.07], [11.18, 2.21, 0.37], [3.64, 6.33, 2.55], [2.35, 6.27, 12.18], [3.83, 9.17, 8.29], [0.97, 0.64, 11.34], [2.73, 11.27, 9.94], [4.46, 4.77, 10.25], [10.96, 5.03, 2.5], [8.02, 4.44, 5.81], [4.2, 10.0, 12.11], [4.97, 9.74, 5.66], [10.9, 4.82, 8.67], [7.42, 10.41, 0.68], [10.17, 11.22, 8.64], [0.22, 7.6, 1.1], [3.8, 7.1, 5.55], [0.51, 2.78, 6.87], [4.14, 1.21, 8.54], [8.66, 9.23, 7.3], [9.62, 2.94, 7.27], [7.45, 11.99, 2.77]], "Pb": [[8.19, 2.22, 5.64], [9.55, 1.11, 1.76], [2.36, 8.24, 1.42], [6.4, 9.07, 11.36], [12.21, 3.93, 4.85], [10.65, 3.32, 10.52], [5.45, 3.08, 2.85], [5.84, 12.05, 1.13], [8.39, 7.95, 5.27], [6.1, 11.76, 4.94], [4.59, 5.64, 0.3], [5.86, 5.68, 5.37], [11.5, 7.32, 3.32], [3.57, 2.52, 10.43]], "Te": [[0.61, 1.49, 0.73], [0.46, 5.77, 12.2], [8.96, 11.93, 9.98], [11.65, 1.34, 7.37], [2.86, 11.29, 11.8], [8.6, 6.84, 0.47], [2.7, 0.58, 3.77], [9.28, 10.86, 6.58], [8.03, 10.15, 2.51], [0.19, 10.44, 4.59], [7.27, 2.92, 11.65], [2.55, 8.36, 9.41], [5.78, 5.34, 9.05], [4.67, 8.82, 4.03], [10.66, 7.41, 10.16], [2.63, 4.8, 2.95], [9.45, 4.86, 7.24], [9.29, 4.4, 3.05], [1.98, 6.98, 5.91], [5.98, 0.79, 8.28]]}}, "density": {"method": "The volume that VASP's r²SCAN+rVV10 gave after the learned potential's quench.", "known_error": "It was 4% from the measured density (root mean square) in 45 oxide glasses and dense films.", "g_per_cm3": 6.59}, "thermal_conductivity": {"method": "Calculated by the harmonic theory of Allen and Feldman, in r²SCAN+rVV10 without spin, by our plane-wave PAW DFT code. That relaxed the cell's atoms again at its volume, to 0.003 eV/Å, and found its force constants by perturbation theory, at 500 eV and Γ. They were interpolated to 4×4×4 wavevectors, with the long-ranged forces of the Born charges. A mode's diffusivity sums its couplings to the others by the heat flux, and we gave that sum's delta function a Gaussian's standard deviation of 0.69 meV, which is four spacings of the lower half of the modes. The modes have Bose–Einstein statistics, and the structure is frozen at every temperature. Anharmonicity, the long free paths of sound waves, any electrons' heat and a film's interfaces are left out.", "known_error": "It usually reads low, and it failed its check on films. For about 55 bulk oxide glasses at room temperature, it gave a median 0.8 of the measured value, and 0.65 to 1.1 for eight in ten. About a quarter of those were measured as diffusivities, which we multiplied by our own heat capacities. For 19 oxide and nitride films the median was 0.8 too, but that range was 0.5 to 1.6, and it predicted the changes between one laboratory's films no better than assuming none. In–Zn and In–Ga–Zn oxides read 0.45 to 0.75, and no oxide of Hf or Zr could be checked. Other temperatures are nearly unchecked, and the cold values can be much lower still, as Si₃N₄'s was at 100 K.", "cautions": ["Some of these results are doubtful; see the notes after them."], "at_300_k_w_per_m_k": 0.387, "along_x_y_and_z_at_300_k_w_per_m_k": [0.383, 0.385, 0.394], "by_temperature_w_per_m_k": {"100 K": 0.248, "150 K": 0.304, "200 K": 0.342, "250 K": 0.369, "300 K": 0.387, "400 K": 0.411, "500 K": 0.424, "600 K": 0.432}, "notes_on_the_results": {"cautions": ["In this cell, some interpolated modes away from Γ are imaginary, and are left out."]}}, "dielectric_response": {"method": "Perturbation theory in r²SCAN+rVV10 by our DFT code, on a shifted 2×2×2 mesh, with the ions' part from the harmonic modes at Γ. One soft mode can dominate that part in a cell.", "known_error": "These weren't themselves checked against measurements. In 356 oxide cells both constants were a median 2% above those of a method in VASP, whose static constant erred by about 25% against measured oxides. That one was 1.6 to 1.8 times too high for five of nine films with much La or Zr, and only 0.4 to 0.6 of the four highest measured constants, those of Nb₂O₅, SrTa₂O₆, LaLuO₃ and a bismuth borate.", "electronic_dielectric_constant": 4.48, "static_dielectric_constant": 21.3, "mean_born_charges_e": {"La": 4.4, "O": -2.23, "Pb": 3.11, "Te": 3.51}}, "run_times": ["r²SCAN+rVV10 relaxation, perturbation theory with a field and Allen–Feldman sums in our DFT code (103 atoms): 967 s on 16 vCPUs (AMD EPYC)."]}